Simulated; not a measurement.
{"formula": "Cu4CdZnSn2S8", "space_group": "P-42m", "property": "elastic stiffness", "method": {"name": "r²SCAN, from the stresses under strains of about 1% with the atoms relaxed, at 0 K", "program": "dft", "known_error": "In our tests of r²SCAN on semiconductors and insulators without moments, the bulk modulus was typically 6% from the measured one (167 crystals), and the shear modulus 4%, mostly too high (57)."}, "notes": ["The constants are the independent ones, in Voigt's notation, with x along a and y in the plane of a and b.", "The first three moduli are a polycrystal's, as Hill's means of Reuss's and Voigt's bounds, and they give the sound speeds and the Debye temperature. The hydrostatic bulk modulus is a single crystal's, in the limit of zero pressure. The minimum conductivity is Cahill's estimate of what vibrations alone would carry in the same solid fully disordered, at high temperature, and isn't the crystal's.", "An elastically stable crystal can still have unstable vibrations.", "The values leave out spin–orbit coupling.", "The remaining notes are on the crystal's structure and ground state.", "The ground state's two gaps alone don't show whether spin–orbit coupling has inverted the bands.", "r²SCAN puts Cu's and Ag's filled d levels too high, so such a compound's gap is typically 0.6 to 1.1 eV too narrow, and can close."], "values": {"bulk_modulus_GPa": 74.4, "shear_modulus_GPa": 28.3, "young_modulus_GPa": 75.2, "poisson_ratio": 0.33, "elastically_stable": true, "elastic_constants_GPa": {"C11": 97.1, "C12": 64.6, "C13": 62.2, "C33": 97.5, "C44": 38.2, "C66": 42.5}, "density_g_per_cm3": 4.69, "hydrostatic_bulk_modulus_GPa": 74.4, "bulk_modulus_bounds_GPa": [74.4, 74.4], "shear_modulus_bounds_GPa": [25.9, 30.6], "universal_anisotropy_index": 0.92, "bulk_over_shear_modulus": 2.63, "young_moduli_along_x_y_z_GPa": [46.6, 46.6, 49.6], "linear_compressibilities_along_x_y_z_per_TPa": [4.4, 4.4, 4.65], "longitudinal_sound_speed_km_per_s": 4.89, "transverse_sound_speed_km_per_s": 2.46, "mean_sound_speed_km_per_s": 2.75, "debye_temperature_K": 300, "minimum_lattice_thermal_conductivity_W_per_m_K": 0.73}, "structure": {"cell": {"a": 5.488, "c": 10.895}, "sites": [["Cu", "4m", 0, 0.5, 0.2559], ["Cd", "1a", 0, 0, 0], ["Zn", "1b", 0.5, 0.5, 0.5], ["Sn", "1c", 0, 0, 0.5], ["Sn", "1d", 0.5, 0.5, 0], ["S", "4n", 0.2569, 0.2569, 0.142], ["S", "4n", 0.2558, 0.2558, 0.6303]], "relaxed_in": "r²SCAN", "starting_structure": "a calculated one from the Materials Project"}, "ground_state": {"method": "r²SCAN", "program": "dft", "energy_above_hull_meV_per_atom": 10, "magnetic_order": "none"}, "run_times": {"this_property": ["r²SCAN relaxation in a fixed cell for the elastic constants, 4 runs (16 atoms, 726 k-points): from 2.5 min (6 steps) to 9.0 min (7 steps) on 16 vCPUs (AMD EPYC), summing to 19 min."]}}